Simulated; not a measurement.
{"material": "amorphous In₆₇Si₁₅Sn₁₀Zn₈ oxide", "family": "amorphous oxide semiconductors", "design": {"base": "In", "second": "Si", "second_percent": 15, "third": "Zn", "third_percent": 8, "fourth": "Sn", "fourth_percent": 10}, "nominal_atomic_percent": {"In": 25.92, "O": 61.32, "Si": 5.8, "Sn": 3.87, "Zn": 3.09}, "method": "One cell of this glass, which learned potentials quenched from the melt and DFT then relaxed. One cell's values scatter about the glass's. Springs kept the hot anions from pairing. So fast a quench leaves more disorder than a real glass has, and the composition may really crystallise or unmix. VASP then calculated the cells in r²SCAN+rVV10 at one k-point, without spin. A cell counts as relaxed if no force is over 0.15 eV/Å. A learned potential proposes how the ions follow a strain or a field, and directions in which it slides are pinned. That can leave one cell's modulus a fifth too high. The moduli are Voigt's averages, an upper bound. Neighbours are counted within 1.32 times the cation's usual distance to its three nearest anions, and their means are over the cations. The mean bond length averages each kind of bond's median. The formation energy is from the elements' crystals and molecules, whose runs had their own cutoff and k-meshes, with no correction. The electrons' responses are plain r²SCAN's. ε∞ is from our DFT code, by perturbation theory on a 3×3×3 mesh, with the cells as VASP had relaxed them. The ions' part of κ is VASP's, with Born charges from a finite field at one k-point. The spectrum is VASP's, of independent electrons on a 3×3×3 mesh, with the empty bands raised by HSE06's shift. Tauc's line is fitted where α is 30,000 to 200,000 per cm, and no gap is given where it ends well below the cells' lowest transitions. The index is at 633 nm, from our DFT code's ε∞, with that spectrum's dispersion.", "check_against_measurements": {"summary": "Against measurements on dense films and bulk glasses of oxides and oxynitrides, this method's mean error, and its root-mean-square error in a change, were: density 1% low and 5% (45 cases); Young's modulus 18% low and 21% (29 cases); index 1% high and 3% (34 cases); dielectric constant κ 3% low and 37% (76 cases); Tauc gap 13% low and 23% (31 cases, and 1 with no value). Over amorphous materials of all sorts, they were 1% high and 2% for 50 bond lengths, and 1% high and 13% for 53 coordination numbers. No formation energy or thermal conductivity was compared. Those cases had ε∞ from VASP's finite field at one k-point, so the index and κ with our DFT code's ε∞ haven't been compared with measurements.", "properties": {"density": {"bar": "met", "least_change_taken_as_resolved": "12%"}, "Young's modulus": {"bar": "missed, with an error in a change of 21% (23% among films), against a bar of 11% and 64% for predicting no change", "least_change_taken_as_resolved": "26%"}, "refractive index": {"bar": "missed, with an error in a change of 4.1% among films, against a bar of 3.5% and 19% for predicting no change", "least_change_taken_as_resolved": "7%"}, "dielectric constant κ": {"bar": "missed, with an error in a change of 37% (45% among films), against a bar of 15% and 90% for predicting no change", "least_change_taken_as_resolved": "57%"}, "mean bond length": {"bar": "missed, with an error in a change of 2.7% among films, against a bar of 2% and 22% for predicting no change", "least_change_taken_as_resolved": "4%"}, "mean coordination number": {"bar": "missed, with an error in a change of 13% (15% among films), against a bar of 10% and 69% for predicting no change", "least_change_taken_as_resolved": "17%"}}}, "atoms_in_the_cell": {"In": 26, "O": 60, "Si": 5, "Sn": 4, "Zn": 3}, "density_g_per_cm3": 6.18, "youngs_modulus_gpa": 112.632, "mean_coordination": 5.316, "mean_bond_length_angstrom": 2.084, "formation_energy_ev_per_atom": -1.95, "static_dielectric_constant": 11.757, "refractive_index": 2.058, "bulk_modulus_gpa": 109.479, "shear_modulus_gpa": 42.39, "electronic_dielectric_constant": 4.044, "hse06_gap_between_levels_at_gamma_ev": 2.456, "failures": [], "structure_from_the_learned_potential": {"cubic_cell_side_angstrom": 10.869, "positions_angstrom": {"In": [[4.54, 0.577, 6.141], [10.727, 5.895, 9.841], [10.428, 7.944, 7.41], [2.199, 8.812, 4.663], [7.721, 6.279, 7.07], [9.986, 2.894, 3.996], [10.392, 3.94, 7.355], [0.824, 9.787, 9.666], [6.293, 0.913, 0.203], [9.818, 2.467, 0.761], [3.608, 6.79, 2.165], [1.822, 1.58, 5.862], [4.196, 1.121, 2.866], [2.769, 3.788, 3.022], [5.888, 9.249, 2.406], [7.585, 3.67, 9.669], [6.976, 3.476, 2.847], [9.067, 8.092, 4.221], [9.349, 5.774, 1.8], [4.815, 3.186, 8.006], [7.529, 10.866, 4.732], [2.516, 5.311, 7.586], [7.462, 3.015, 6.179], [0.757, 8.265, 1.669], [3.896, 9.457, 10.492], [5.287, 8.221, 5.331]], "O": [[8.002, 10.788, 6.802], [2.289, 10.83, 10.837], [2.571, 9.645, 8.514], [10.29, 1.253, 2.422], [8.479, 10.171, 9.328], [3.076, 2.435, 10.282], [9.492, 8.053, 2.103], [3.365, 7.905, 6.382], [6.171, 5.347, 10.557], [1.149, 4.819, 6.096], [3.515, 4.838, 1.417], [0.353, 1.908, 7.476], [2.419, 1.866, 1.906], [3.993, 4.88, 9.004], [7.026, 8.8, 4.12], [9.016, 3.688, 2.331], [5.627, 2.329, 1.841], [4.161, 8.437, 3.581], [5.704, 2.714, 9.865], [9.616, 6.097, 3.914], [5.608, 10.367, 9.586], [6.894, 4.485, 7.761], [5.494, 7.471, 1.222], [4.151, 4.55, 6.407], [3.992, 5.46, 3.966], [9.327, 4.44, 10.618], [5.54, 9.693, 6.726], [6.116, 3.949, 4.694], [8.084, 1.909, 10.786], [0.321, 6.246, 0.944], [7.965, 7.174, 0.181], [8.728, 2.514, 8.044], [10.321, 8.017, 9.603], [1.004, 9.91, 3.203], [10.82, 10.073, 7.766], [1.643, 7.181, 8.129], [0.626, 1.892, 10.611], [0.422, 7.799, 5.449], [7.41, 10.064, 1.174], [0.154, 1.178, 4.765], [9.678, 5.887, 7.912], [2.768, 10.617, 5.498], [4.107, 7.787, 9.03], [1.018, 4.376, 8.822], [2.679, 8.172, 0.816], [3.145, 1.971, 7.425], [7.172, 5.576, 2.122], [9.41, 10.174, 4.076], [1.745, 7.099, 3.313], [6.774, 7.593, 8.399], [5.995, 6.328, 5.634], [10.63, 9.89, 0.559], [8.628, 7.964, 6.289], [5.49, 0.147, 4.196], [3.317, 2.299, 4.416], [9.253, 3.967, 5.644], [0.787, 4.181, 3.474], [5.938, 1.843, 6.891], [7.958, 1.992, 4.315], [4.713, 10.608, 1.327]], "Si": [[6.672, 6.406, 0.808], [5.024, 5.071, 5.151], [10.701, 0.13, 3.505], [2.12, 1.525, 0.348], [2.957, 8.182, 7.953]], "Sn": [[6.861, 9.589, 8.21], [9.502, 0.669, 7.906], [8.856, 9.004, 0.263], [0.619, 5.921, 4.531]], "Zn": [[1.743, 2.503, 8.839], [4.343, 3.903, 10.832], [5.347, 6.338, 9.065]]}}, "structure_relaxed_by_dft": {"cubic_cell_side_angstrom": 10.852, "positions_angstrom": {"In": [[4.534, 0.579, 6.112], [10.727, 5.895, 9.834], [10.414, 7.938, 7.401], [2.202, 8.798, 4.648], [7.713, 6.269, 7.055], [9.972, 2.893, 3.991], [10.373, 3.939, 7.367], [0.824, 9.792, 9.651], [6.262, 0.915, 0.197], [9.815, 2.492, 0.753], [3.601, 6.773, 2.158], [1.816, 1.585, 5.853], [4.166, 1.098, 2.857], [2.771, 3.773, 3.007], [5.883, 9.227, 2.401], [7.562, 3.669, 9.662], [6.967, 3.449, 2.819], [9.068, 8.088, 4.228], [9.33, 5.776, 1.809], [4.807, 3.175, 7.987], [7.522, 10.849, 4.723], [2.52, 5.31, 7.583], [7.45, 3.008, 6.165], [0.761, 8.252, 1.655], [3.902, 9.425, 10.478], [5.291, 8.203, 5.322]], "O": [[8.017, 10.775, 6.786], [2.296, 10.787, 10.842], [2.571, 9.648, 8.489], [10.279, 1.264, 2.402], [8.463, 10.195, 9.328], [3.059, 2.424, 10.284], [9.48, 8.038, 2.107], [3.368, 7.887, 6.365], [6.168, 5.322, 10.542], [1.143, 4.818, 6.101], [3.476, 4.833, 1.393], [0.344, 1.911, 7.452], [2.381, 1.856, 1.914], [3.991, 4.87, 8.99], [7.023, 8.773, 4.11], [9.01, 3.702, 2.33], [5.566, 2.342, 1.837], [4.159, 8.42, 3.571], [5.684, 2.687, 9.838], [9.593, 6.082, 3.933], [5.609, 10.336, 9.57], [6.871, 4.481, 7.749], [5.474, 7.461, 1.202], [4.139, 4.538, 6.388], [3.996, 5.446, 3.943], [9.323, 4.438, 10.59], [5.544, 9.685, 6.708], [6.116, 3.935, 4.678], [8.036, 1.949, 10.848], [0.329, 6.231, 0.956], [7.953, 7.165, 0.188], [8.708, 2.517, 8.064], [10.302, 8.014, 9.605], [1.017, 9.898, 3.183], [10.808, 10.063, 7.746], [1.634, 7.181, 8.115], [0.602, 1.834, 10.565], [0.421, 7.793, 5.444], [7.395, 10.051, 1.172], [0.158, 1.174, 4.751], [9.664, 5.888, 7.902], [2.755, 10.598, 5.49], [4.103, 7.774, 9.009], [1.027, 4.373, 8.824], [2.681, 8.144, 0.805], [3.145, 1.958, 7.415], [7.145, 5.566, 2.129], [9.399, 10.163, 4.049], [1.743, 7.086, 3.308], [6.775, 7.583, 8.387], [5.993, 6.309, 5.629], [10.615, 9.895, 0.567], [8.605, 7.975, 6.293], [5.483, 0.144, 4.18], [3.312, 2.292, 4.413], [9.241, 3.955, 5.651], [0.792, 4.171, 3.471], [5.938, 1.83, 6.874], [7.946, 1.99, 4.288], [4.704, 10.584, 1.323]], "Si": [[6.657, 6.393, 0.807], [5.022, 5.055, 5.135], [10.694, 0.135, 3.48], [2.1, 1.501, 0.352], [2.953, 8.18, 7.935]], "Sn": [[6.866, 9.578, 8.19], [9.488, 0.674, 7.918], [8.849, 8.997, 0.276], [0.62, 5.912, 4.529]], "Zn": [[1.742, 2.496, 8.827], [4.342, 3.888, 10.823], [5.346, 6.32, 9.041]]}}, "run_times": ["r²SCAN response to a field in our DFT code, 4 runs (98 to 101 atoms): 26 to 33 s each on one H100."]}